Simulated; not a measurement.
{"formula": "RbPbSbO4", "space_group": "P2_1/m", "property": "refractive index and optical absorption", "method": {"name": "r²SCAN by independent particles, moved to HSE06's gap, without excitons, local fields, phonons or spin–orbit coupling", "program": "dft", "known_error": "In our tests on 54 crystals with direct gaps over 1.2 eV, it missed the refractive index measured below the gap by 3% on average, while Abbe numbers were about a quarter too high, and absorption near the edge was often only half the measured."}, "notes": ["If p, d or f levels of Pb and Sb form a band edge, spin–orbit coupling mixes them, which can brighten a weak or forbidden transition, though not one that parity forbids, and can shrink the spread between polarisations.", "Coordinates of k are in the reciprocal axes of the conventional cell.", "The remaining notes are on the crystal's structure and ground state.", "The gap in r²SCAN is typically 20 to 30% too narrow, by our tests."], "caution": "Some of these results are doubtful; see the notes after them.", "structure": {"cell": {"a": 6.775, "b": 6.201, "c": 8.087, "beta": 116.73}, "sites": [["Rb", "2e", 0.1808, 0.25, 0.4588], ["Pb", "2e", 0.3267, 0.25, 0.0448], ["Sb", "2e", 0.7806, 0.25, 0.7925], ["O", "2e", 0.9518, 0.25, 0.6665], ["O", "2e", 0.9903, 0.25, 0.0468], ["O", "4f", 0.411, 0.5101, 0.2603]], "relaxed_in": "r²SCAN", "starting_structure": "a guess, made by putting other elements into a known structure and scaling its cell"}, "values": {"refractive_index_at_long_wavelengths": 1.81, "electronic_permittivity": 3.28, "refractive_index_at_589_nm": 1.86, "refractive_index_at_589_nm_by_polarisation": {"perpendicular to the ab plane": 1.83, "along b": 1.87, "along a": 1.88}, "birefringence_at_long_wavelengths": 0.046, "birefringence_at_589_nm": 0.052, "abbe_number": 22, "onset_of_direct_absorption_at_1_per_μm_eV": 4.35, "onset_above_band_gap_eV": 0.14, "onset_of_direct_absorption_at_10_per_μm_eV": 4.44, "direct_absorption_at_589_nm_per_μm": 0, "efficiency_of_an_ideal_solar_cell_0.5_μm_thick_by_direct_absorption_percent": 0.0}, "ground_state": {"method": "r²SCAN", "program": "dft", "energy_above_hull_meV_per_atom": 140, "magnetic_order": "none"}, "notes_on_the_results": {"notes": ["Every transition is moved up by 0.83 eV, which makes the least direct gap 4.25 eV, as in HSE06. The band gap in HSE06 is 4.21 eV, and without phonons nothing is absorbed between the two.", "The transition across r²SCAN's least direct gap, at the zone-boundary point k = (0, 0, 0.5), is forbidden or nearly so: its Kane energy 2|p|²/m is under 0.01 eV. The first transition at that point whose mean Kane energy is 1 eV or more lies 0.34 eV higher.", "Some polarisation reaches 1 per μm at 4.33 eV, and at 4.42 eV all of them do, a spread of 0.09 eV. The first polarisation lies at 31° from c and the last at 39° from c, 70° apart.", "Up to 11 eV, the mean ε₂, smoothed by 0.1 eV, has 5 peaks, of which the lowest in energy and the most prominent are 3.3 at 5.7 eV, 2.7 at 7.0 eV, 2.9 at 8.5 eV and 2.7 at 9.1 eV.", "Spin–orbit coupling, which is left out, narrows the least direct gap by 0.10 eV, and may move the onsets by as much.", "The onsets share the error of HSE06's gap. In our tests on crystals other than halides to which it gave 4 to 6 eV, HSE06 missed 14 measured band gaps by 0.4 eV on average, nearly always too narrow, and 28 edges of absorption by as much, either way."]}, "run_times": {"this_property": ["HSE06 single point with band energies (14 atoms, 3×3×3 k-mesh, bands at 9 k-points): 9 s on 16 vCPUs (AMD EPYC).", "r²SCAN single point with independent-particle optics (14 atoms, 60 k-points, 30-point k-mesh for the optics, 120 bands, k·p interpolation between the k-points): 63 s on 4 vCPUs (Intel Xeon).", "r²SCAN single point with independent-particle optics (14 atoms, 60 k-points, 1 k-point for the optics, 27 empty bands): 27 s on 4 vCPUs (Intel Xeon).", "Together these used 8.4 vCPU-minutes."]}}